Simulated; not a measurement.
{"formula": "WSe2", "space_group": "R3m", "property": "point defect", "of": {"defect": "N on Se's site", "site": ["Se", "3a", 0, 0, 0.2491]}, "method": {"name": "r²SCAN+rVV10 supercell at one k-point, searched from several starting structures in PBEsol, corrected for its size, and set against HSE06's band edges", "program": "VASP 6.6.1, with our DFT code for the band edges and the permittivity, and pydefect 0.10.1 for the correction", "known_error": "Twenty-four acceptors' levels were 0.26 eV from measured ones on average, and mostly too deep; formation energies were 0.5 eV off for Schottky and Frenkel pairs, nearly all in halides, and a like calculation of neutral oxygen vacancies was 0.8 eV off."}, "notes": ["N₂ is taken as no richer than at 1000 K and 1 bar, and all else is at 0 K.", "The remaining notes are on the crystal's structure and ground state.", "The gap in r²SCAN+rVV10 is typically 20 to 30% too narrow, by our tests.", "With spin–orbit coupling a gap in r²SCAN+rVV10 is usually too narrow, so it needn't be nearer the real one than the gap without."], "caution": "Some of these results are doubtful; see the notes after them.", "structure": {"cell": {"a": 3.302, "c": 19.741}, "sites": [["W", "3a", 0, 0, 0], ["Se", "3a", 0, 0, 0.2491], ["Se", "3a", 0, 0, 0.4177]], "relaxed_in": "r²SCAN+rVV10", "starting_structure": "a calculated one from the Alexandria database"}, "values": {"host_band_gap_eV": 1.54, "stable_charges": [0, -1], "transition_levels": [{"charges": "0/-1", "above_valence_band_eV": 0.17, "below_conduction_band_eV": 1.38, "kind": "probably a shallow acceptor"}], "formation_energy_with_fermi_level_at_valence_band_top_eV": {"0": 1.5, "-1": 1.67}, "formation_energy_with_fermi_level_in_mid_gap_eV": 0.9, "growth_for_these_energies": {"favours_the_defect": "most", "chemical_potentials_from_elements_at_0_K_eV": {"N": -1.03, "Se": -0.9}, "in_equilibrium_with": ["N₂ gas at 1000 K and 1 bar", "solid WN from OQMD"]}, "unpaired_electrons": {"0": 1, "-1": 0}}, "ground_state": {"method": "r²SCAN+rVV10", "program": "our DFT code", "energy_above_hull_meV_per_atom": 0, "magnetic_order": "none"}, "notes_on_the_results": {"notes": ["Charges from +1 to −1 were calculated, in a supercell of 48 atoms whose images lie 10.1 Å apart. There, at one mean-value k-point, away from Γ, VASP relaxed nine defect structures with PBEsol, and then, with r²SCAN+rVV10, the best at each charge that the defect held. A relaxation stops, often at its first step in the second functional, once it is predicted to gain under 4 meV more in the first or 8 meV in the second, and that gain is counted. One that runs out of steps may have up to 50 meV left. The size correction (after Kumagai and Oba) uses a static permittivity of 6.3 to 14.6 by axis. Of two sites it is on the one that is lowest at a charge of −1, by 0.01 eV in PBEsol. Its other charges were started only there, and on another site its levels may differ.", "Aligned by the mean electrostatic potential, HSE06's valence-band top lies 0.18 eV below r²SCAN+rVV10's, and its conduction-band bottom 0.20 eV above r²SCAN+rVV10's, whose gap is 1.16 eV with the supercell's settings. These values leave out spin–orbit coupling, which narrows the ground state's gap by 0.15 eV. Unless it is said below, a deep level stays put while those edges move, so its depth changes by that edge's shift.", "At a charge of 0 the hole has a wide orbital made of the band's own states, so that hole's energy is counted from the valence-band top, and moves with it from r²SCAN to HSE06.", "At a charge of −1, it has 3 W at 2.02 Å, where Se had 3 W at 2.53 Å, and lies 0.7 Å off the site. At a charge of 0, with one unpaired electron, it has 3 W at 2.01 Å, where Se had 3 W at 2.53 Å, and lies 0.8 Å off the site.", "The following capture's numbers are only for information, and aren't settled, since a carrier has a wide orbital, which so small a cell confines. At a charge of 0 the defect can capture an electron from the conduction-band bottom, which frees 1.38 eV. The atoms then move, by 0.8 amu^½ Å in mass-weighted distance, and give 0.05 eV to phonons, so the emission peaks at 1.33 eV. They relax too little within the cell for the phonons' energy to be told from noise, but by a classical estimate the band is 0.12 eV wide at half its height at 300 K. As it came, that energy is 42 meV, for a Huang–Rhys factor of 1.1, which is only for information. The two states' parabolas cross 9.4 eV up, which is the classical barrier to capture without light. Any error in HSE06's gap passes into these energies.", "With the Fermi level at the valence-band top, the formation energy is 1.75 eV at a charge of +1. By these runs that charge is never stable, and in a larger cell the defect may not keep it.", "The level (0/−1) is probably shallow, since nearly all of its depth is the correction for the cell's size. Only the nearest neighbours are listed, so longer bonds may be left out."]}, "run_times": {"this_property": ["Our DFT code, r²SCAN single point, 2 runs (3 atoms): 5 s (196 k-points) and 8 s (722 k-points) on 4 vCPUs (AMD EPYC).", "Our DFT code, r²SCAN single point with band energies, 4 runs (3 atoms): from 5 s (196 k-points, bands at 26 k-points) to 8 s (196 k-points, bands at 112 k-points) on 4 vCPUs (AMD EPYC), summing to 24 s.", "Our DFT code, HSE06 single point with band energies (3 atoms, 256 k-points, bands at 4 k-points): 21 s on 16 vCPUs (AMD EPYC).", "Our DFT code, r²SCAN DFPT Γ-point phonons, permittivity and Born charges with their ground state (3 atoms, 256 k-points, further k-points of its own for the field's response): 15 s on 4 vCPUs (AMD EPYC).", "pydefect, finite-size charge corrections, 11 runs: 2 to 3 s each on 4 vCPUs (Intel Xeon), summing to 23 s.", "Its runs, timed or not, include those on the perfect crystal, and any on an element, but not those behind its hull of competing phases."]}}